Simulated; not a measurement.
{"formula": "Rb2TeO4", "space_group": "Ama2", "property": "relaxed structure and formation energy", "method": {"name": "r²SCAN", "program": "dft", "known_error": "On oxides and halides in our tests, it missed measured formation enthalpies by 0.07 eV per atom and volumes by 1% on average. Its competing phases and elements may have used any of our builds. Put on one zero, their energies agreed within 0.13 meV per atom in nine of ten, but about one magnetic run in fifty ended in another state."}, "notes": ["A learned potential took the relaxation's first steps, and DFT finished it. No distortion of lower symmetry was looked for, except any that an order of spins or orbitals brings, so the crystal may be unstable against one.", "The values with spin–orbit coupling rest on a further run, with no atom moved. All the others leave it out.", "The hull is built from a list of measured and predicted phases of these elements, in the same method. Most of those were relaxed by a learned potential and then loosely by DFT, which in a few left the potential's cell as it was.", "A label such as Rb1 counts that element's sites, in the structure's order.", "The formation energy is relative to bcc Rb, trigonal Te and O₂ molecules.", "The gap in r²SCAN is typically 20 to 30% too narrow, by our tests."], "structure": {"cell": {"a": 8.476, "b": 10.936, "c": 6.692}, "sites": [["Rb", "4a", 0, 0, 0], ["Rb", "4b", 0.25, 0.1944, 0.4887], ["Te", "4b", 0.25, 0.3498, 0.0181], ["O", "4b", 0.25, 0.4236, 0.7731], ["O", "4b", 0.25, 0.4688, 0.2098], ["O", "8c", 0.0766, 0.2545, 0.0555]], "relaxed_in": "r²SCAN", "before_relaxation": {"source": "a calculated one, made by putting other elements into a structure from the Materials Project or the Crystallography Open Database and relaxing it with the learned potential PET-OMat", "space_group": "Ama2", "cell": {"a": 8.602, "b": 11.192, "c": 6.792}, "sites": [["Rb", "4a", 0, 0, 0], ["Rb", "4b", 0.25, 0.19, 0.4886], ["Te", "4b", 0.25, 0.3483, 0.0176], ["O", "4b", 0.25, 0.4216, 0.7726], ["O", "4b", 0.25, 0.467, 0.2083], ["O", "8c", 0.0768, 0.2537, 0.0544]]}}, "values": {"formation_energy_eV_per_atom": -1.502, "energy_above_hull_meV_per_atom": 15, "cohesive_energy_eV_per_atom": 3.66, "band_gap_eV": 3.49, "gap_is_direct": false, "least_direct_gap_eV": 3.51, "density_g_per_cm3": 3.88, "volume_Å3_per_atom": 22.15, "magnetic_order": "none", "formation_energy_with_spin_orbit_eV_per_atom": -1.494, "band_gap_with_spin_orbit_eV": 3.49, "least_direct_gap_with_spin_orbit_eV": 3.51, "dimensions_of_bonding": 3, "is_polar": true, "nearest_neighbours_Å": {"Te–O": 1.82, "Rb–O": 2.86}, "neighbours": {"Rb1": "6 O (2 at 2.88, 2 at 2.89 and 2 at 2.92 Å) [RbO₆ octahedron, angles 79 to 103°]", "Rb2": "8 O at 2.86 to 3.53 Å [2 more O at 4.12 Å]", "Te": "4 O (2 at 1.82 and 2 at 1.83 Å) [TeO₄ tetrahedron]", "O1": "1 Te at 1.83 Å and 4 Rb (2 at 2.92, 1 at 3.15 and 1 at 3.29 Å)", "O2": "1 Te at 1.83 Å and 4 Rb (1 at 2.88, 2 at 2.89 and 1 at 3.53 Å)", "O3": "1 Te at 1.82 Å and 3 Rb (1 at 2.86, 1 at 2.88 and 1 at 3.32 Å)"}, "shortest_distances_of_other_pairs_Å": {"Rb–Te": 3.58, "Rb–Rb": 3.96}, "lowest_mixture_of_other_formulas": [{"formula": "Rb6Te2O9", "space_group": "C2/c", "share_of_atoms": 0.607, "formation_energy_eV_per_atom": -1.559, "structure_is_from": "the Materials Project"}, {"formula": "Rb2Te2O7", "space_group": "Pbam", "share_of_atoms": 0.393, "formation_energy_eV_per_atom": -1.35, "structure_is_by_analogy": true}], "energy_above_that_mixture_meV_per_atom": -25}, "notes_on_the_results": {"notes": ["The crystal lies 15 meV per atom above another structure of this formula, one built by analogy with a form of Li₂TeO₄, in space group P4_122. That structure has a formation energy of −1.517 eV per atom and 19.1 Å³ per atom, and is listed with 28 atoms in its primitive cell. On its own mesh of k-points, that structure's gap is 2.9 eV in r²SCAN.", "No moments survive from a start with parallel spins.", "The band gap is indirect, from a point near k = (0, 0.48, 0) to Γ. At their nearest, the two edges' k-points lie 0.28 Å⁻¹ apart. The least direct gap lies at Γ. Here k is in the reciprocal axes of the conventional cell."]}, "run_times": {"relaxation_and_ground_state": ["The learned potential PET-MAD, first guess at the structure, which DFT may not use (14 atoms): 12 s on 4 vCPUs (Intel Xeon).", "r²SCAN single point (14 atoms, 45 k-points, spin-polarised): 9 s on 16 vCPUs (AMD EPYC).", "r²SCAN single point, 2 runs (14 atoms): 11 s (3×3×3 k-mesh) and 15 s (144 k-points) on 4 vCPUs.", "r²SCAN relaxation (14 atoms, 45 k-points, 4 steps): 3 s on one H100 GPU.", "r²SCAN single point with band energies (14 atoms, 45 k-points, bands at 57 k-points): 20 s on 4 vCPUs (AMD EPYC 9R45).", "r²SCAN single point with band energies (14 atoms, 45 k-points, bands at 11 k-points): 4 s on 16 vCPUs (AMD EPYC).", "r²SCAN+SOC single point with band energies (14 atoms, 3×3×3 k-mesh, bands at 12 k-points): 15 s on 16 vCPUs (Intel Xeon).", "Together these used 11 vCPU-minutes and 3 s of an H100."]}}